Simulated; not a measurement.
{"property": "adsorption energy", "adsorbate": "SiPh(OMe)3", "adsorbate_name": "trimethoxy(phenyl)silane", "adsorbate_formula": "C9H14O3Si", "surface": "TiN(111), with a full layer of NH in the places of the next N", "series": ["Adsorption of SiPh(OMe)3 on TiN(111), changing how the surface is ended"], "definition": "The energy of the slab with one adsorbate, less those of the relaxed clean slab and the free adsorbate, so that a negative one means binding. It has no zero-point, thermal or spin–orbit term.", "method": "Plane-wave PAW DFT, with a dipole correction and Gaussian smearing of 0.2 eV, extrapolated to none. r²SCAN+rVV10 relaxed the slabs at a cutoff of 570 eV with a shifted 2×2 mesh, and their energies are single points with a shifted 3×3 mesh. rev-vdW-DF2 and vdW-DF2 each relaxed the lowest structure and its references again, with no search of its own (so a looser form may be lower in it) and with the slab scaled to its own lattice, at 510 eV (570 for vdW-DF2). The free adsorbate is in a box, at Γ with 0.01 eV of smearing, relaxed from a conformer that the learned potential OrbMol chose. The DFT code's cutoffs are the middle of a smooth edge, and its single points have its search for lower electronic states. The slab's runs have no spin.", "slab": "The slab was cut from the bulk crystal, with 7 atomic layers, of which 4 are Ti. The lowest 3 are held at the bulk's places. A held layer of O covers its back. Its pattern was then repeated in a wider cell. Its cell has 76 Ti, 76 N, 19 H and 19 O, and one adsorbate on one side, which is 0.68 per nm².", "search": "The learned potential PET-MAD with D3 and another learned potential proposed poses from 240 starts and 64 further moves. DFT took a few steps in 10 trials, and went on to relax 4. The search was for the whole molecule, and didn't look for its reactions, whose products may lie much lower. Starts were put in contact, so a barrier may lie between the gas and a structure here.", "known_errors": "This sort of face wasn't checked against measurements. On others r²SCAN+rVV10 mostly bound small adsorbates too strongly, with mean errors of 23% for atoms, radicals and CO on bare metals, 31% for other molecules there and 41% on bare conducting compounds. Against the RPA on its own structures, on Cu, Ru, Mo and TiN, r²SCAN+rVV10 bound molecules more strongly by 0.42 eV on average (44%, in 38 cases), and atoms and radicals by 0.45 eV (12%, in 17). rev-vdW-DF2 did so by 21% and 13%. In 70 random cases, two searches that were at least as thorough as this one differed by over 0.05 eV in five (by up to 1.2 eV, or about 50%), and in a sixth only one of them found a minimum with the molecule whole. So a lower structure is missed in a few per cent or more. In 25 cases, 1.3 to 2 times the area moved the energy by 0.02 eV on average (1%), and 0.19 at most. On ten metallic faces two more held layers moved CO's and O's energies by 0.06 eV on average (2%), and by 0.13 at most.", "notes": ["The full, ordered layer is an idealised ending."], "adsorption_energy_eV": {"r²SCAN+rVV10": -0.88, "rev-vdW-DF2": -0.77, "vdW-DF2": -0.81}, "agreement": "The 3 functionals agree on the sign. They span 0.11 eV, or 12% of r²SCAN+rVV10's value.", "log10_of_the_desorption_rate_per_s": {"about": "Only an estimate, which takes the binding energy for the barrier. Its prefactor of 1e16 per second is assumed, and could be off by two or three powers of ten. Each 0.1 eV of error in the energy is about another, and r²SCAN+rVV10 mostly binds too strongly, so the true rate is probably higher, and may lie outside the range. A reaction may come first.", "150 °C": {"r²SCAN+rVV10": 6, "range_over_the_functionals": [6, 7]}, "300 °C": {"r²SCAN+rVV10": 8, "range_over_the_functionals": [8, 9]}}, "in_r²SCAN+rVV10": {"geometry": {"about": "A bond here is a distance within 0.4 Å of the sum of two covalent radii, or 0.3 Å with H.", "binding": "No atom of it is within bonding distance of the surface, and it has no ordinary hydrogen bond.", "pair_that_comes_nearest_to_a_bond_ang": {"adsorbate O to surface H": 2.33}, "height_of_its_lowest_O_over_the_outermost_N_ang": 2.99, "its_most_changed_bonds_free_and_adsorbed_ang": {"Si–O": [[1.629, 1.64], [1.637, 1.637], [1.626, 1.626]]}, "largest_move_in_the_slab_but_for_H_ang": {"Ti": 0.02}, "shortest_distance_to_its_periodic_images_ang": 4.99}, "parts_of_the_energy_eV": {"straining_the_slab": 0.04, "straining_the_adsorbate": 0.05, "between_its_periodic_images_without_the_slab": 0.0, "joining_the_two_in_those_shapes": -0.97}, "rVV10's_term_within_the_whole_eV": -0.66, "bader_charges_e": {"net_on_the_adsorbate's_atoms": -0.01}, "dipole_of_the_free_adsorbate_debye": 0.9, "work_function_clean_and_covered_eV": [2.49, 2.23], "structure": {"about": "In Å, from the slab's nearest atom, with z along the outward normal.", "cell_ang": [[13.02, 0.0, 0.0], [-6.51, 11.276, 0.0], [0.0, 0.0, 34.0]], "adsorbate": ["Si 4.12 -0.15 2.71", "C 6.93 -0.08 2.44", "C 8.18 0.54 2.36", "C 8.26 1.93 2.33", "C 7.10 2.70 2.38", "C 5.86 2.08 2.46", "C 5.76 0.68 2.49", "H 6.88 -1.16 2.44", "H 9.08 -0.06 2.30", "H 9.23 2.41 2.26", "H 7.17 3.78 2.35", "H 4.96 2.68 2.48", "C 1.61 0.55 2.16", "O 3.00 0.88 2.12", "H 1.06 1.38 1.70", "H 1.41 -0.36 1.58", "H 1.27 0.41 3.19", "C 3.36 -2.74 2.30", "O 4.15 -1.60 1.98", "H 3.97 -3.63 2.14", "H 2.50 -2.79 1.63", "H 3.02 -2.71 3.33", "C 3.65 0.56 5.25", "O 3.77 -0.48 4.28", "H 4.62 1.02 5.44", "H 2.95 1.33 4.92", "H 3.28 0.12 6.17"], "nearest_atoms_of_the_slab": ["H 0.00 0.00 0.00", "H 3.17 -4.18 -0.01", "H 2.60 1.75 -0.01", "H 2.97 -1.17 -0.01", "H 7.58 2.34 -0.01", "H 5.49 -2.31 0.00", "H 5.23 0.62 0.00", "H 7.91 -0.56 0.00", "H 4.87 3.52 0.00", "H 0.38 -2.99 0.01", "H -0.29 2.99 0.01", "H 10.31 1.17 0.00", "H 7.26 5.33 0.01", "N 0.06 0.00 -1.01", "H 9.99 4.15 0.01", "N 3.15 -4.16 -1.02", "N 2.81 -1.19 -1.01", "N 2.47 1.78 -1.01", "H 10.68 -1.79 0.00", "H 5.89 -5.34 0.01", "N 0.40 -2.97 -1.00", "N 5.54 -2.37 -1.01", "N -0.28 2.96 -1.01", "N 7.60 2.37 -1.03", "N 7.94 -0.59 -1.02", "N 5.20 0.59 -1.02", "N 4.86 3.56 -1.01", "N 10.34 1.18 -1.01"]}}, "as_the_other_functionals_relaxed_it": {"rev-vdW-DF2": {"lattice_longer_by_percent": 0.1, "distance_from_its_C_to_H_ang": 2.43}, "vdW-DF2": {"lattice_longer_by_percent": 2.5, "distance_from_its_O_to_H_ang": 2.4}}, "orbital_levels_from_the_vacuum_eV": {"about": "An empty level within 1.2 eV of the vacuum is left out.", "r²SCAN+rVV10": {"free_adsorbate": {"highest_filled": -6.49, "lowest_empty": -1.35}}}, "runs_below": "They are those on the slab with its adsorbate, and any that ran out of memory. The references' had like inputs, and are left out with their warnings. The first steps were stopped after six on purpose, which the DFT code can call a failure.", "run_times": ["relaxations with a learned potential, and not DFT (217 atoms): 130 s on one shared H100.", "search for poses with the learned potential PET-MAD-S 1.6.0 and D3 (217 atoms): 4,232 s on 16 vCPUs (AMD EPYC).", "run in the DFT code that needed more memory, 7 runs: 173 to 648 s each on 8 vCPUs (AMD EPYC, Intel Xeon).", "r²SCAN+rVV10 first steps from several poses in the DFT code, 3 runs (217 atoms): 767 to 2,102 s each on 16 vCPUs (AMD EPYC).", "r²SCAN+rVV10 relaxation, 3 runs (217 atoms): 970 to 1,516 s each on 16 vCPUs (AMD EPYC).", "r²SCAN+rVV10 single point, 4 runs (217 atoms): 470 to 689 s each on 32 vCPUs (AMD EPYC, Intel Xeon).", "rev-vdW-DF2 relaxation (217 atoms): 2,621 s on 16 vCPUs (Intel Xeon).", "rev-vdW-DF2 single point (217 atoms): 165 s on 32 vCPUs (AMD EPYC).", "vdW-DF2 relaxation (217 atoms): 984 s on 16 vCPUs (AMD EPYC).", "vdW-DF2 single point (217 atoms): 353 s on 32 vCPUs (Intel Xeon)."]}